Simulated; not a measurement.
{"formula": "LuHS", "space_group": "P-6m2", "property": "band gap", "method": {"name": "HSE06, without phonons or spin–orbit coupling, but for the values that name the coupling", "program": "dft", "known_error": "In our tests on 150 semiconductors to which it gave 1 to 4 eV, HSE06 missed the measured gap by 0.3 eV on average, and was up to about 1 eV too narrow in ionic ones."}, "values": {"band_gap_eV": 2.3, "gap_type": "indirect", "valence_top_at": "A", "conduction_bottom_at": "Γ", "least_direct_gap_eV": 2.98, "least_direct_gap_at": "A", "band_gap_with_spin_orbit_eV": 2.28}, "structure": {"cell": {"a": 3.638, "c": 3.661}, "sites": [["Lu", "1a", 0, 0, 0], ["H", "1c", "1/3", "2/3", 0], ["S", "1f", "2/3", "1/3", 0.5]], "relaxed_in": "r²SCAN", "starting_structure": "a calculated one, made by putting other elements into a structure from the Materials Project or the Crystallography Open Database and relaxing it with the learned potential PET-OMat"}, "ground_state": {"method": "r²SCAN", "program": "dft", "energy_above_hull_meV_per_atom": 0, "band_gap_eV": 1.93, "magnetic_order": "none"}, "notes_on_the_results": {"notes": ["The gap with spin–orbit coupling is HSE06's, less the 0.02 eV that the coupling takes from the gap in r²SCAN on this structure."]}, "run_times": {"this_property": ["HSE06 single point with band energies (3 atoms, 7×7×7 k-mesh, bands at 1 k-point): 6 s on 16 vCPUs (AMD EPYC).", "r²SCAN+SOC single point with band energies (3 atoms, 7×7×7 k-mesh, with a search for the band edges over many further k-points): 9 s on 4 vCPUs (Intel Xeon).", "Together these used 2.2 vCPU-minutes.", "Of these, the runs added for a study of the band edges with spin–orbit coupling (methods run: r²SCAN+SOC) used 36 vCPU-seconds.", "A calculation may also rest on runs that weren't added for it."]}}